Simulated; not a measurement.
{"formula": "La5Mg4Zn", "space_group": "P4/mmm", "property": "plasma frequency and Fermi velocity", "method": {"name": "r²SCAN", "program": "The DFT code and BoltzTraP2 26.3.1", "known_error": "In our tests on 28 metals, its plasma frequencies missed the measured ones by 13% in the median and were mostly too high, most of all in the magnets Fe and FeSn, at 1.7 and 2.6 times the measured."}, "notes": ["BoltzTraP2 interpolated the bands from 200 irreducible k-points. The sums over the Fermi surface are at 300 K, without spin–orbit coupling. The plasma frequency is Drude's, unscreened. All electrons are taken to have one mean free path λ, which isn't calculated. Correlations that make electrons heavier are left out.", "These are the figures of the magnetic order that is given, and can change much with that order."], "caution": "The crystal's structure or ground state is in some doubt; see the notes after the results.", "values": {"plasma_frequency_eV": 2.84, "rms_fermi_velocity_1e5_m_per_s": 3.39, "resistivity_times_mean_free_path_1e-16_ohm_m2": 23.3, "lowest_plasma_frequency_eV": 2.81, "highest_plasma_frequency_eV": 2.86, "resistivity_times_mean_free_path_along_best_axis_1e-16_ohm_m2": 22.6, "resistivity_times_mean_free_path_along_worst_axis_1e-16_ohm_m2": 24.9, "spin_polarisation_of_current_percent": 4}, "structure": {"cell": {"a": 3.909, "c": 19.944}, "sites": [["La", "1a", 0, 0, 0], ["La", "2g", 0, 0, 0.2039], ["La", "2g", 0, 0, 0.4146], ["Mg", "2h", 0.5, 0.5, 0.102], ["Mg", "2h", 0.5, 0.5, 0.3069], ["Zn", "1d", 0.5, 0.5, 0.5]], "relaxed_in": "r²SCAN", "starting_structure": "a calculated one from the Alexandria database"}, "ground_state": {"method": "r²SCAN", "program": "dft", "energy_above_hull_meV_per_atom": 2, "magnetic_order": "ferrimagnetic", "kind_of_order_is_decided_in_this_method": false}, "notes_on_the_results": {"notes": ["The plasma frequency is 2.86 eV in the ab plane and 2.81 along c, with a root mean square of 2.84.", "The resistivity times λ is 22.6 × 10⁻¹⁶ Ω m² in the ab plane and 24.9 along c, with a harmonic mean of 23.3.", "The mean plasma frequency is 2.05 eV for the spin of the positive moments and 1.97 eV for the spin of the negative moments, which add in squares. In these sums the two spins have 0.41 and 0.41 states per eV and atom, with root-mean-square velocities of 3.46 and 3.33 × 10⁵ m/s. With one relaxation time, the current's spin polarisation is 4%, in favour of the spin of the positive moments.", "The remaining notes are on the crystal's structure and ground state.", "The magnetic order is undecided, since the lowest states are too close to rank with confidence. DFT often gives a metal weak moments that the real one lacks, so this one's may not be real."]}, "run_times": {"this_property": ["r²SCAN single point with band energies, 5 runs (10 atoms, 324 k-points, spin-polarised): from 13 s (bands at 44 k-points) to 55 s (bands at 320 k-points) on 16 vCPUs (AMD EPYC), summing to 3.0 min.", "BoltzTraP2, band interpolation and Boltzmann transport, 3 runs (10 atoms): from 7 s (22 bands, 44 irreducible k-points) to 8 s (21 bands, 200 irreducible k-points) on 4 vCPUs (AMD EPYC), summing to 22 s.", "Together these used 50 vCPU-minutes."]}}